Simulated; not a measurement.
{"formula": "C16H14N4", "space_group": "P-1", "property": "refractive index and optical absorption", "method": {"name": "r²SCAN+rVV10 by independent particles, moved to HSE06's gap, without excitons, local fields, phonons or spin–orbit coupling", "program": "dft", "known_error": "In our tests on three crystals of molecules or rare-gas atoms the refractive index was 6 to 9% too high, partly because their relaxed cells are denser than the measured ones."}, "notes": ["Local fields, which are strong in a molecule or a molecular ion, would lower the index most along its bonds, and can halve the birefringence.", "The onsets rest on HSE06's gap, which is too narrow in such crystals, and leave out excitons, which lower a real edge and so take back much of that error, or reverse it. In our two tests, that gap lay 0.3 and 0.4 eV above the measured edge of absorption.", "Coordinates of k are in the reciprocal axes of the conventional cell.", "The remaining notes are on the crystal's structure and ground state.", "In a crystal of molecules, the gap in r²SCAN+rVV10 was typically 35 to 45% narrower than by G₀W₀ in our tests."], "values": {"refractive_index_at_long_wavelengths": 1.89, "electronic_permittivity": 3.57, "refractive_index_at_589_nm": 1.98, "refractive_index_at_589_nm_by_polarisation": {"at 29° from a": 1.7, "at 43° from b": 1.91, "at 8° from c": 2.29}, "birefringence_at_long_wavelengths": 0.476, "birefringence_at_589_nm": 0.584, "abbe_number": 11, "onset_of_direct_absorption_at_1_per_μm_eV": 3.36, "onset_above_band_gap_eV": 0.02, "onset_of_direct_absorption_at_10_per_μm_eV": 3.48, "direct_absorption_at_589_nm_per_μm": 0, "efficiency_of_an_ideal_solar_cell_0.5_μm_thick_by_direct_absorption_percent": 1.9}, "structure": {"cell": {"a": 7.433, "b": 8.769, "c": 10.249, "alpha": 103.21, "beta": 97.76, "gamma": 102.97}, "sites": [["C", "2i", -0.0034, 0.3377, 0.4673], ["C", "2i", 0.0069, 0.5823, 0.6344], ["C", "2i", 0.0042, 0.4178, 0.6035], ["C", "2i", 0.097, 0.3753, 0.8316], ["C", "2i", 0.1571, 0.2973, 0.0295], ["C", "2i", 0.2244, 0.5286, 0.8927], ["C", "2i", 0.2608, 0.0924, 0.5509], ["C", "2i", 0.2798, 0.4463, 0.099], ["C", "2i", 0.3138, 0.5634, 0.027], ["C", "2i", 0.3064, 0.9645, 0.9652], ["C", "2i", 0.3264, 0.0832, 0.3365], ["C", "2i", 0.3917, 0.006, 0.1034], ["C", "2i", 0.4024, 0.2335, 0.6118], ["C", "2i", 0.4119, 0.9584, 0.8636], ["C", "2i", 0.4689, 0.2296, 0.3887], ["C", "2i", 0.493, 0.6966, 0.4728], ["H", "2i", -0.0019, 0.2112, 0.4419], ["H", "2i", 0.0048, 0.6467, 0.7375], ["H", "2i", 0.0668, 0.7942, 0.3379], ["H", "2i", 0.1305, 0.2008, 0.0804], ["H", "2i", 0.1504, 0.9128, 0.1703], ["H", "2i", 0.17, 0.0377, 0.6118], ["H", "2i", 0.1547, 0.9393, 0.9373], ["H", "2i", 0.2541, 0.6178, 0.836], ["H", "2i", 0.3477, 0.4679, 0.2042], ["H", "2i", 0.3412, 0.9297, 0.7581], ["H", "2i", 0.3831, 0.5838, 0.432], ["H", "2i", 0.4118, 0.6817, 0.0741], ["H", "2i", 0.4254, 0.2881, 0.7206], ["H", "2i", 0.4543, 0.7157, 0.6788], ["N", "2i", -0.0009, 0.3278, 0.6997], ["N", "2i", 0.0664, 0.2609, 0.9002], ["N", "2i", 0.2224, 0.0171, 0.4175], ["N", "2i", 0.277, 0.0016, 0.2004]], "relaxed_in": "r²SCAN+rVV10", "starting_structure": "a measured one from the Crystallography Open Database"}, "ground_state": {"method": "r²SCAN+rVV10", "program": "dft", "energy_above_hull_meV_per_atom": 183, "magnetic_order": "none"}, "notes_on_the_results": {"notes": ["Every transition is moved up by 0.74 eV, which makes the least direct gap 3.36 eV, as in HSE06. That is also its band gap, to within 0.02 eV.", "The transition across r²SCAN+rVV10's least direct gap, at the zone-boundary point k = (0.5, 0, −0.5), is weak: its Kane energy 2|p|²/m is 0.25 eV, as a mean over polarisations. The first transition at that point whose mean Kane energy is 1 eV or more lies 2.23 eV higher.", "The polarisations' onsets lie close together: their spread, from where one reaches 1 per μm to where all do, is 0.02 eV.", "Up to 10 eV, the mean ε₂, smoothed by 0.1 eV, has peaks of 4.6 at 3.9 eV, 3.8 at 6.1 eV and 2.1 at 7.3 eV.", "The remaining notes are on the crystal's structure and ground state.", "Its volume ends 6% smaller than in the measured structure from which it began. The calculation leaves out thermal and zero-point expansion."]}, "run_times": {"this_property": ["HSE06 single point with band energies (68 atoms, 18 k-points, bands at 8 k-points): 23 s on 32 vCPUs (AMD EPYC).", "r²SCAN+rVV10 single point with independent-particle optics (68 atoms, 36 k-points, 254 bands, k·p interpolation between the k-points): 51 s on 16 vCPUs (Intel Xeon).", "r²SCAN+rVV10 single point with independent-particle optics (68 atoms, 36 k-points, 1 k-point for the optics, 93 empty bands): 46 s on 16 vCPUs (Intel Xeon).", "Together these used 38 vCPU-minutes."]}}